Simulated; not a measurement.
{"formula": "SrSc2O4", "space_group": "Fd-3m", "property": "orbital make-up of the electronic states", "method": {"name": "r²SCAN, with Löwdin's projections of the states", "program": "our DFT code", "known_error": "In our tests on 61 crystals, our DFT code and VASP agreed within 0.05 eV on a centre and 1 point on a share nine times in ten, but another choice of orbitals often changes a share by 10 to 60% of itself, and typically moves a centre by 0.1 eV, or by 0.3 for an early metal's d and 0.7 for a metal's p."}, "notes": ["Our DFT code projects the states on free atoms' orbitals, made orthogonal by Löwdin's method, and our own script averages over energy, so counts and shares are approximate.", "A shell's centre is the mean energy of the middle 80% of its filled states, over all its element's atoms, and its marks are the means around their 10% and 90% points. Its count includes its share of the bonds, so a formally empty shell has one too.", "What a shell has below the lowest energy that is counted, as in the 2s bands of N, O and F, is left out, so its count can be short.", "Energies are from the valence-band top, and states are counted down to −12 eV. A shell may have gaps between its marks, so its centre is a mean and needn't be a level. Weight in a distant band can pull a mark far out, and the centre too.", "The shares of the highest filled and the lowest empty state are means over any states that are degenerate with them. Those within 0.3 eV can differ, since a flatter band nearby can outweigh that state.", "The rest of the states lies in shells that aren't named, such as most elements' outer s, or in no orbital, as between the atoms. Most metals' empty p shells aren't projected on, so their neighbours' counts and shares take in part of that weight.", "The empty d shell of Sr is projected on for the shares, and not for the counts.", "The d shells of Sr and Sc are wide enough to take in part of the neighbours' states, so their weight in the filled states can be too high.", "The remaining notes are on the crystal's structure and ground state.", "The gap in r²SCAN is typically 20 to 30% too narrow, by our tests."], "caution": "The crystal's structure or ground state is in some doubt; see the notes after the results.", "structure": {"origin_choice": 2, "cell": {"a": 9.255}, "sites": [["Sr", "8a", 0.125, 0.125, 0.125], ["Sc", "16d", 0.5, 0.5, 0.5], ["O", "32e", 0.2701, 0.2701, 0.2701]], "relaxed_in": "r²SCAN", "starting_structure": "a calculated one from the Materials Project"}, "values": {"filled_shells": {"Sc 3d": {"electrons_per_atom": 1.2, "centre_eV": -2.09, "lower_mark_eV": -2.9, "upper_mark_eV": -1.1}, "O 2p": {"electrons_per_atom": 5.1, "centre_eV": -1.57, "lower_mark_eV": -2.7, "upper_mark_eV": -0.4}}, "shares_within_0.3_eV_of_the_valence_band_top_percent": {"O 2p": 93, "Sr 4d": 3, "Sc 3d": 1, "the rest": 3}, "shares_within_0.3_eV_of_the_conduction_band_bottom_percent": {"Sc 3d": 90, "Sr 4d": 6, "O 2p": 3, "the rest": 1}, "shares_of_the_highest_filled_state_percent": {"O 2p": 96, "Sr 4d": 1, "Sc 3d": 1, "the rest": 3}, "shares_of_the_lowest_empty_state_percent": {"Sc 3d": 90, "Sr 4d": 8, "O 2p": 1}}, "ground_state": {"method": "r²SCAN", "program": "our DFT code", "energy_above_hull_meV_per_atom": 63, "magnetic_order": "none"}, "notes_on_the_results": {"notes": ["The remaining notes are on the crystal's structure and ground state.", "The crystal lies 63 meV per atom above another structure of this formula, one from the Materials Project in space group Pnma."]}, "run_times": {"this_property": ["Our DFT code, r²SCAN single point with density of states, 2 runs (14 atoms, 5×5×5 k-mesh, 11×11×11 k-mesh for the density of states): 7 to 10 s each on 16 vCPUs (AMD EPYC).", "Of these, the runs added for the analysis of the shells (methods run: r²SCAN) used 2.7 vCPU-minutes.", "Of these, the runs added for the analysis of the band edges (methods run: r²SCAN) used 1.9 vCPU-minutes.", "A calculation may also rest on runs that weren't added for it."]}}